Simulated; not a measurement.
{"formula": "LaNi4Ag", "space_group": "F-43m", "property": "magnetocrystalline anisotropy and orbital moments", "method": {"name": "r²SCAN with spin–orbit coupling, by second variation with a local stand-in for r²SCAN's exchange–correlation kernel in the spins' response", "program": "dft", "known_error": "We haven't tested its orbital moments against measurements."}, "notes": ["Orbital moments are means over a site's atoms, within atomic spheres, in second variation, and positive where parallel to the atom's spin.", "The finest k-mesh has 432 points, with 60 empty bands and a smearing of 0.1 eV."], "caution": "The crystal's structure or ground state is in some doubt; see the notes after the results.", "values": {"anisotropy_constant_MJ_per_m3": null, "spin_magnetisation_T": 0.19, "orbital_moments_μB": {"spins along a": {"La": -0.004, "Ni": 0.039}}}, "structure": {"cell": {"a": 7.081}, "sites": [["La", "4a", 0, 0, 0], ["Ni", "16e", 0.6238, 0.6238, 0.6238], ["Ag", "4c", 0.25, 0.25, 0.25]], "relaxed_in": "r²SCAN", "starting_structure": "a calculated one from the Alexandria database"}, "ground_state": {"method": "r²SCAN", "program": "dft", "energy_above_hull_meV_per_atom": 89, "magnetic_order": "ferromagnetic"}, "notes_on_the_results": {"notes": ["Spin–orbit coupling is added to the collinear state by second variation. In r²SCAN the spin moments within atomic spheres are La −0.07, Ni 0.43 μB.", "The crystal and its order are cubic, so to second order in the coupling no direction is favoured. The fourth-order constant that is left isn't calculated. In a metal it is usually some hundredths of a MJ/m³, but can be much more where an atom has a large orbital moment.", "The remaining notes are on the crystal's structure and ground state.", "DFT often gives a metal weak moments that the real one lacks, so this one's may not be real."]}, "run_times": {"this_property": ["r²SCAN single point with force-theorem magnetic anisotropy (6 atoms, 432 k-points, spin-polarised): 56 s on 4 vCPUs (Intel Xeon)."]}}